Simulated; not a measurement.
{"formula": "Sc4CoNi2Rh", "space_group": "R-3m", "property": "optical response and colour of a metal", "method": {"name": "r²SCAN", "program": "dft", "known_error": "In our tests on 21 metals, its reflectance near 633 nm missed the measured one by 4 percentage points in the median, but by 19 to 28 in copper, TiN and AuAl₂, and in an earlier test by 38 in VN."}, "notes": ["The spectrum is that of independent particles, without local fields or spin–orbit coupling. The free electrons' damping isn't calculated, but taken as 0.1 eV. The transitions between bands are smeared by 0.1 eV, and their lifetimes, which would smooth peaks and dips, are left out.", "A reflectance is a flat surface's at normal incidence, and the colour is that of its mirror reflection in daylight. They and ε are means over polarisations. The film is free-standing and has that mean ε, and the sunlight is AM1.5G. The sphere is far smaller than the wavelength, and a value for a range is a mean over photon energy. The dip is the lowest clear local minimum from 390 to 750 nm, and its place is only rough.", "These are the figures of the magnetic order that is given, and can change much with that order. The plasma energy and colour can be far off if the moments are false.", "The lowest plasmon is taken as the first energy at which ε₁ rises through zero with an ε₂ under 2, or under 5 if that zero is sharp. The strongest peak of energy loss can lie far higher. Over 8 eV ε₁ often grazes zero, so the plasmon can be many eV wide, and another zero could have counted. Its energy hasn't been tested against measurement.", "The remaining notes are on the crystal's structure and ground state.", "r²SCAN puts the magnetic metals Cr, Fe and Co too low in energy beside many of their compounds, so one that has been made can seem unstable, most of all where that element is among its competing phases.", "r²SCAN can give a metal moments that are too large, or that the real one lacks, and can choose the wrong order."], "caution": "The crystal's structure or ground state is in some doubt; see the notes after the results.", "values": {"unscreened_plasma_energy_of_free_electrons_eV": 4.61, "polarisation_of_plasmon_and_onset": "none, as they are those of the mean ε", "lowest_plasmon_eV": 13.21, "interband_onset_eV": null, "reflectance_percent": {"450 nm": 37, "550 nm": 40, "633 nm": 46, "650 nm": 48}, "permittivity_at_633_nm": {"ε1": -1.4, "ε2": 10}, "dip_in_reflectance": {"wavelength_nm": 510, "reflectance_percent": 37}, "interband_ε2": {"0.5 eV": 46, "0.75 eV": 25, "1 eV": 25, "1.25 eV": 26, "1.5 eV": 18, "2 eV": 10, "3 eV": 10, "5 eV": 10}, "plasmonic_quality_−ε1/ε2_at_633_nm": 0.14, "colour_CIELAB": {"L*": 70, "a*": 4, "b*": 4, "C*": 6}, "sunlight_absorbed_by_an_opaque_piece_percent": 44, "daylight_through_a_10_nm_film_percent": 41, "width_of_hyperbolic_range_eV": 0.0, "absorption_of_a_small_sphere_in_water_um2_per_um3": {"400 to 700 nm": 20, "700 to 1350 nm": 6.9}, "mean_interband_ε2_from_800_to_2500_nm": 26}, "structure": {"cell": {"a": 4.487, "c": 21.986}, "sites": [["Sc", "6c", 0, 0, 0.1237], ["Sc", "6c", 0, 0, 0.3738], ["Co", "3a", 0, 0, 0], ["Ni", "6c", 0, 0, 0.2498], ["Rh", "3b", 0, 0, 0.5]], "relaxed_in": "r²SCAN", "starting_structure": "a calculated one from the Alexandria database"}, "ground_state": {"method": "r²SCAN", "program": "dft", "energy_above_hull_meV_per_atom": 19, "magnetic_order": "ferromagnetic", "kind_of_order_is_decided_in_this_method": false}, "notes_on_the_results": {"notes": ["The mean ε₁ first rises through zero at 2.13 eV, but with an ε₂ of 10 that is too damped to count as a plasmon. The lowest zero that is sharp, or has little loss, is the plasmon at 13.21 eV.", "Up to 8 eV, the mean ε₂ of the transitions between bands has a local peak of 16 at 4.1 eV. It is already over 1 at 0.3 eV, the lowest energy that is looked at, so no onset is given. A clear window, in which it stays under 1 just above the plasmon, is looked for only where the plasmon lies under 5 eV.", "The absorption of a small sphere of it in water has no strong, clear peak between 0.5 and 5 eV, but rises to 51 μm² per μm³ by 5 eV. The sphere's plasmon needs ε₁ near −3.5 and a small ε₂.", "From 2.12 eV to 2.17 eV, ε₁ is negative for one polarisation and positive for another. But to count as hyperbolic it has to be larger in size than ε₂ in both, and no such range is 0.05 eV wide. Within that stretch it comes nearest at 2.14 eV, where ε is 0.21 + 10i across c and −0.25 + 10i along c.", "The remaining notes are on the crystal's structure and ground state.", "The magnetic order is undecided, since the lowest states are too close to rank with confidence."]}, "run_times": {"this_property": ["r²SCAN single point with independent-particle optics (8 atoms, 864 k-points, 139 bands, k·p interpolation between the k-points, spin-polarised): 1.7 min on 16 vCPUs (Intel Xeon)."]}}